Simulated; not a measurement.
{"formula": "EuB6", "space_group": "Pm-3m", "property": "magnetic ground state among collinear orders", "method": {"name": "r²SCAN", "program": "dft", "known_error": "On compounds whose moments are Eu's in our tests, it told rightly whether a magnet has a net moment or is an antiferromagnet in 40 of 65, gave a net moment to 25 of the 51 antiferromagnets, and gave moments to all 6 that have no magnetic order. Its competing phases and elements may have used one too. Put on one zero, their energies agreed within 0.13 meV per atom in nine of ten, but about one magnetic run in fifty ended in another state."}, "notes": ["The moments are spins alone, and a site's is that within a sphere whose radius is about 0.4 of its atom's shortest bond.", "r²SCAN puts Eu's filled 4f levels too high, which narrows the gap of a compound of divalent Eu or closes it, and its volume can be 5% too small. It also binds trivalent Eu too weakly, by about 0.6 eV for each Eu atom beyond its usual error, in our test against measurement.", "r²SCAN can choose the wrong magnetic order in a metal."], "caution": "Some of these results are doubtful; see the notes after them.", "values": {"magnetic_order": "antiferromagnetic", "kind_of_order_is_decided_in_this_method": false, "net_moment_μB_per_formula_unit": 0.0, "site_moments_μB": {"Eu": [6.73, -6.73]}, "list_of_orders": [{"order": "the ground state's order (spins opposed in 1/6 of the Eu–Eu pairs at 4.15 Å)", "energy_meV_per_magnetic_atom": -4.0}, {"order": "spins opposed in 1/3 of the Eu–Eu pairs at 4.15 Å", "energy_meV_per_magnetic_atom": -0.1}, {"order": "parallel spins", "energy_meV_per_magnetic_atom": 0}, {"order": "spins opposed in 2/3 of the Eu–Eu pairs at 4.15 Å", "energy_meV_per_magnetic_atom": 2.8}, {"order": "spins opposed in all of the Eu–Eu pairs at 4.15 Å", "energy_meV_per_magnetic_atom": 4.8}]}, "measured": ["The measured magnetic order is ferromagnetic, at low temperature (quoted by Kim et al., arXiv:cond-mat/0703266, 2007).", "The measured net moment is 7 μB per formula unit (quoted by Martinho et al., arXiv:cond-mat/0503294, 2005).", "A real order can be non-collinear, or repeat over a longer distance than any of the few arrangements that are calculated.", "A measured moment includes the orbital part, which a calculation without spin–orbit coupling leaves out.", "Measured: net moment 1 μB/atom.", "Measured: saturation moment per atom 1 μB (cubic hexaboride)."], "structure": {"cell": {"a": 4.153}, "sites": [["Eu", "1a", 0, 0, 0], ["B", "6f", 0.2016, 0.5, 0.5]], "relaxed_in": "r²SCAN", "starting_structure": "a measured one from the Crystallography Open Database"}, "ground_state": {"method": "r²SCAN", "program": "dft", "energy_above_hull_meV_per_atom": 0}, "notes_on_the_results": {"notes": ["By their coarse meshes of k-points, the list's energies can be several meV off.", "The magnetic order is undecided, since the lowest states are too close to rank with confidence. One of them has a net moment of 6.9 μB per formula unit, and the values are for another. Spins are opposed in 1/6 of the Eu–Eu pairs at 4.15 Å and in 1/3 at 5.87 Å. The spins form (100) layers 4.2 Å apart, two up and two down.", "This is the lowest state found from five collinear starts. The list's distances and energies, per Eu, are from rougher runs with fewer k-points, on the structure relaxed from parallel spins. With the full k-points, and relaxed only where that promised a gain, this state lies 2.5 meV per Eu below parallel spins. Relaxing this order promised next to no gain, so its structure is the one to which the parallel start relaxed."]}}